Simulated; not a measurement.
{"formula": "Pb2Cu3B4O11", "space_group": "P2/c", "property": "band gap", "method": {"name": "HSE06, without phonons or spin–orbit coupling, but for the values that name the coupling", "program": "dft", "known_error": "In our tests on nine magnetic oxides of copper, HSE06's gap was always wider than the measured one, by 1.4 eV on average."}, "notes": ["Whether the gap is direct is judged in the zone of the magnetic cell, which is twice as large as the crystal's primitive cell and folds its bands.", "Excitations within a partly filled d shell can absorb light far below this gap.", "That is with the moments along c, and is only an estimate, since a magnet's band edges may be other states in the two methods.", "The remaining notes are on the crystal's structure and ground state.", "r²SCAN binds monovalent Cu in oxides too weakly against divalent Cu and the metal, by about 0.1 eV for each Cu atom in our test against measurement. So it makes Cu₂O unstable against CuO and Cu, though the real one is stable.", "r²SCAN can choose the wrong magnetic order, or give one to a crystal that really has none."], "structure": {"cell": {"a": 6.807, "b": 4.719, "c": 15.519, "beta": 109}, "sites": [["Pb", "4g", 0.2076, 0.4183, 0.1921], ["Cu", "2a", 0, 0, 0], ["Cu", "4g", 0.2887, 0.4733, 0.4401], ["B", "4g", 0.1401, 0.0151, 0.839], ["B", "4g", 0.4634, 0.0561, 0.5962], ["O", "2e", 0, 0.1087, 0.25], ["O", "4g", 0.0919, 0.1693, 0.4084], ["O", "4g", 0.1019, 0.3076, 0.8476], ["O", "4g", 0.2756, 0.0582, 0.0904], ["O", "4g", 0.356, 0.0506, 0.3404], ["O", "4g", 0.4774, 0.2854, 0.5445]], "relaxed_in": "r²SCAN", "starting_structure": "a measured one from the Crystallography Open Database"}, "values": {"band_gap_eV": 3.92, "gap_type": "indirect", "least_direct_gap_eV": 3.99, "band_gap_with_spin_orbit_eV": 3.91, "sizes_of_the_largest_moments_within_atomic_spheres_μB": {"Cu": 0.74}}, "ground_state": {"method": "r²SCAN", "program": "dft", "energy_above_hull_meV_per_atom": 16, "band_gap_eV": 1.66, "band_gap_with_spin_orbit_eV": 1.64, "magnetic_order": "antiferromagnetic"}, "notes_on_the_results": {"notes": ["The gap with spin–orbit coupling is HSE06's, less the 0.01 eV that the coupling takes from the gap in r²SCAN on this structure."]}, "run_times": {"this_property": ["HSE06 single point with band energies (80 atoms, 4 k-points, bands at 9 k-points, spin-polarised): 2.4 min on 32 vCPUs (AMD EPYC)."]}}